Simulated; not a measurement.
{"series": "Re adatoms on free-standing monolayers", "what_changes": "the monolayer", "about": "These values are gathered from the members' own records, and the series may have further members that aren't given here. A pair of members is compared in the methods that have both. The methods disagree on it if two put it in opposite orders, each by more than any stated margin, and it's otherwise too close to tell if one is within that margin. Signs are counted likewise. A percentage is null where the mean size is within the margin. Agreement between methods doesn't show that they're right.", "quantities": [{"quantity": "barrier for hopping, in the easiest direction, in eV", "methods_and_checks": ["Plane-wave PAW in the DFT code. Sites and paths were searched on a learned potential that was corrected to each member's first method, and were converged in every semilocal one, while any hybrid's values are single points. A barrier for hopping is the highest saddle on the lowest route that was found from the adatom's lowest site to a copy of it, less that site's energy. On flat faces, mostly of metals, r²SCAN+rVV10's barriers have a median error of 26% against 87 measurements, which misses our mark of 20%. Only 9 of them weren't on metals."], "members": [{"member": "graphene", "note": "Its own record lists a doubt.", "r²SCAN+rVV10": 0.0, "rev-vdW-DF2": 0.001, "PBEsol": 0.52}, {"member": "monolayer 1T-HfSe₂", "r²SCAN+rVV10": 0.528, "rev-vdW-DF2": 0.432, "PBEsol": 0.519, "HSE06": 0.526}, {"member": "monolayer 1T-HfS₂", "note": "Its own record lists a doubt.", "r²SCAN+rVV10": 0.733, "rev-vdW-DF2": 0.708, "PBEsol": 0.758, "HSE06": 0.751}, {"member": "monolayer 1T-ZrS₂", "r²SCAN+rVV10": 0.786, "rev-vdW-DF2": 0.759, "PBEsol": 0.773, "HSE06": 0.786}, {"member": "monolayer MoSe₂", "note": "Its own record lists a doubt, and the adatom is only metastable on the surface. A rearranged structure has an adsorption energy of -3.55 eV in r²SCAN+rVV10.", "r²SCAN+rVV10": 0.613, "rev-vdW-DF2": 0.901, "PBEsol": 1.195, "HSE06": 0.336}, {"member": "monolayer WS₂", "note": "Its own record lists a doubt, and the adatom is only metastable on the surface. A rearranged structure has an adsorption energy of -3.01 eV in r²SCAN+rVV10.", "r²SCAN+rVV10": 0.623, "rev-vdW-DF2": 1.018, "HSE06": 0.409}, {"member": "monolayer h-BN", "note": "Its own record lists a doubt.", "r²SCAN+rVV10": 0.003, "rev-vdW-DF2": 0.002, "PBEsol": 0.002}], "agreement": {"margin": 0.02, "all methods": {"on_each_member's_sign": {"agree": 5, "disagree": 0, "too_close_to_tell": 2}, "on_each_pair's_order": {"agree": 11, "disagree": 6, "too_close_to_tell": 4}}, "rev-vdW-DF2 against r²SCAN+rVV10": {"on_each_member's_sign": {"agree": 5, "disagree": 0, "too_close_to_tell": 2}, "on_each_pair's_order": {"agree": 15, "disagree": 4, "too_close_to_tell": 2}, "mean_difference": 0.0764, "mean_absolute_difference_as_percent_of_the_mean_size": 25.3, "mean_absolute_difference_in_changes_between_members_as_percent_of_their_mean_size": 54.4}, "PBEsol against r²SCAN+rVV10": {"on_each_member's_sign": {"agree": 4, "disagree": 0, "too_close_to_tell": 2}, "on_each_pair's_order": {"agree": 10, "disagree": 2, "too_close_to_tell": 3}, "mean_difference": 0.184, "mean_absolute_difference_as_percent_of_the_mean_size": 43.2, "mean_absolute_difference_in_changes_between_members_as_percent_of_their_mean_size": 73.9}, "HSE06 against r²SCAN+rVV10": {"on_each_member's_sign": {"agree": 5, "disagree": 0}, "on_each_pair's_order": {"agree": 7, "disagree": 2, "too_close_to_tell": 1}, "mean_difference": -0.095, "mean_absolute_difference_as_percent_of_the_mean_size": 15.6, "mean_absolute_difference_in_changes_between_members_as_percent_of_their_mean_size": 126.4}}}, {"quantity": "adsorption energy, in eV", "methods_and_checks": ["Plane-wave PAW in the DFT code. Sites and paths were searched on a learned potential that was corrected to each member's first method, and were converged in every semilocal one, while any hybrid's values are single points. An adsorption energy is from the clean slab and the free atom, and is negative where the atom binds. Against 26 measured adsorption energies of metal atoms, nearly all on metals, r²SCAN+rVV10's median error is 26% (0.53 eV; always guessing the measured median gives 15%), and it binds too strongly in 21. That misses our mark of 10%."], "members": [{"member": "graphene", "note": "Its own record lists a doubt.", "r²SCAN+rVV10": -0.216, "rev-vdW-DF2": -0.198, "PBEsol": -0.761}, {"member": "monolayer 1T-HfSe₂", "r²SCAN+rVV10": -3.687, "rev-vdW-DF2": -4.145, "PBEsol": -4.986, "HSE06+D3(BJ)": -3.404}, {"member": "monolayer 1T-HfS₂", "note": "Its own record lists a doubt.", "r²SCAN+rVV10": -3.832, "rev-vdW-DF2": -4.279, "PBEsol": -5.166, "HSE06+D3(BJ)": -3.542}, {"member": "monolayer 1T-PtSe₂", "note": "Its own record lists a doubt, and the adatom is only metastable on the surface. A rearranged structure has an adsorption energy of -5.13 eV in r²SCAN+rVV10.", "r²SCAN+rVV10": -3.238, "rev-vdW-DF2": -3.612, "PBEsol": -4.221, "HSE06+D3(BJ)": -2.822}, {"member": "monolayer 1T-PtS₂", "note": "Its own record lists a doubt, and the adatom is only metastable on the surface. A rearranged structure has an adsorption energy of -5.00 eV in r²SCAN+rVV10.", "r²SCAN+rVV10": -3.305, "rev-vdW-DF2": -3.528, "HSE06+D3(BJ)": -2.725}, {"member": "monolayer 1T-SnS₂", "note": "Its own record lists a doubt, and the adatom is only metastable on the surface. A rearranged structure has an adsorption energy of -5.24 eV in r²SCAN+rVV10.", "r²SCAN+rVV10": -4.732, "rev-vdW-DF2": -5.613, "PBEsol": -6.039, "HSE06+D3(BJ)": -4.21}, {"member": "monolayer 1T-ZrS₂", "r²SCAN+rVV10": -4.368, "rev-vdW-DF2": -4.793, "PBEsol": -5.67, "HSE06+D3(BJ)": -4.042}, {"member": "monolayer MoSe₂", "note": "Its own record lists a doubt, and the adatom is only metastable on the surface. A rearranged structure has an adsorption energy of -3.55 eV in r²SCAN+rVV10.", "r²SCAN+rVV10": -1.281, "rev-vdW-DF2": -1.381, "PBEsol": -1.938, "HSE06+D3(BJ)": -1.232}, {"member": "monolayer MoS₂", "note": "Its own record lists a doubt, and the adatom is only metastable on the surface. A rearranged structure has an adsorption energy of -3.39 eV in r²SCAN+rVV10.", "r²SCAN+rVV10": -1.972, "rev-vdW-DF2": -2.231, "PBEsol": -2.829, "HSE06+D3(BJ)": -1.769}, {"member": "monolayer MoTe₂", "note": "Its own record lists a doubt, and the adatom is only metastable on the surface. A rearranged structure has an adsorption energy of -4.79 eV in r²SCAN+rVV10.", "r²SCAN+rVV10": -1.46, "rev-vdW-DF2": -1.496, "PBEsol": -2.061, "HSE06+D3(BJ)": -1.497}, {"member": "monolayer WS₂", "note": "Its own record lists a doubt, and the adatom is only metastable on the surface. A rearranged structure has an adsorption energy of -3.01 eV in r²SCAN+rVV10.", "r²SCAN+rVV10": -1.143, "rev-vdW-DF2": -1.361, "PBEsol": -2.019, "HSE06+D3(BJ)": -1.075}, {"member": "monolayer h-BN", "note": "Its own record lists a doubt.", "r²SCAN+rVV10": -0.219, "rev-vdW-DF2": -0.193, "PBEsol": -0.101, "HSE06+D3(BJ)": -0.344}], "agreement": {"margin": 0.02, "all methods": {"on_each_member's_sign": {"agree": 12, "disagree": 0}, "on_each_pair's_order": {"agree": 63, "disagree": 2, "too_close_to_tell": 1}}, "rev-vdW-DF2 against r²SCAN+rVV10": {"on_each_member's_sign": {"agree": 12, "disagree": 0}, "on_each_pair's_order": {"agree": 63, "disagree": 1, "too_close_to_tell": 2}, "mean_difference": -0.281, "mean_absolute_difference_as_percent_of_the_mean_size": 11.8, "mean_absolute_difference_in_changes_between_members_as_percent_of_their_mean_size": 15.5}, "PBEsol against r²SCAN+rVV10": {"on_each_member's_sign": {"agree": 11, "disagree": 0}, "on_each_pair's_order": {"agree": 53, "disagree": 1, "too_close_to_tell": 1}, "mean_difference": -0.877, "mean_absolute_difference_as_percent_of_the_mean_size": 37.8, "mean_absolute_difference_in_changes_between_members_as_percent_of_their_mean_size": 25.7}, "HSE06+D3(BJ) against r²SCAN+rVV10": {"on_each_member's_sign": {"agree": 11, "disagree": 0}, "on_each_pair's_order": {"agree": 54, "disagree": 1}, "mean_difference": 0.234, "mean_absolute_difference_as_percent_of_the_mean_size": 9.9, "mean_absolute_difference_in_changes_between_members_as_percent_of_their_mean_size": 15.3}}}]}